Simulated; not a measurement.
{"formula": "Y2ScMgC", "space_group": "P4/mmm", "property": "magnetic moments under pressure", "method": {"name": "r²SCAN, from cells of slightly less and more volume with the shape and atoms relaxed, at 0 K", "program": "dft", "known_error": "In our tests of r²SCAN on three strongly magnetic metals, the net moment's fall with pressure was within 12% of the measured one in two of them, but three times too small in YFe₂, and in 29 crystals whose d ln m/d ln V was 1 or more, another meta-GGA found no magnetic order in half, and typically differed by a factor of two in the rest."}, "caution": "The crystal's structure or ground state is in some doubt; see the notes after the results.", "values": {"log_moment_slope_with_log_volume": 2.06, "hydrostatic_bulk_modulus_GPa": 74.0}, "structure": {"cell": {"a": 5.04, "c": 4.538}, "sites": [["Y", "2e", 0, 0.5, 0.5], ["Sc", "1a", 0, 0, 0], ["Mg", "1c", 0.5, 0.5, 0], ["C", "1b", 0, 0, 0.5]], "relaxed_in": "r²SCAN", "starting_structure": "a calculated one from the Alexandria database"}, "ground_state": {"method": "r²SCAN", "program": "dft", "energy_above_hull_meV_per_atom": 17, "magnetic_order": "ferromagnetic", "kind_of_order_is_decided_in_this_method": false}, "notes_on_the_results": {"notes": ["With 2% less and more volume (steps of 0.02 in ln V), and the shape and atoms relaxed, in the same magnetic order, the pressure changes by +1.53 and −1.43 GPa, which is a bulk modulus of 74.0 GPa. Each 1% of volume changes a by 0.35% and c by 0.31%.", "The integral of the spin density's size, which is 0.08 μB per atom, changes by −4.96% when squeezed and by +3.28% when stretched, so d ln m/d ln V is 2.06. The net moment changes by −0.014 and +0.007 μB per formula unit.", "The remaining notes are on the crystal's structure and ground state.", "The magnetic order is undecided, since the lowest states are too close to rank with confidence. DFT often gives a metal weak moments that the real one lacks, so this one's may not be real."]}, "run_times": {"this_property": ["r²SCAN relaxation in a fixed cell, 5 runs (5 atoms, 768 k-points, spin-polarised, 1 step): 6 to 8 s each on 16 vCPUs (AMD EPYC), summing to 33 s."]}}